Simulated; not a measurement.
{"formula": "ScWMo2", "space_group": "Imm2", "property": "plasma frequency and Fermi velocity", "method": {"name": "r²SCAN", "program": "The DFT code and BoltzTraP2 26.3.1", "known_error": "In our tests on 28 metals, its plasma frequencies missed the measured ones by 13% in the median and were mostly too high, most of all in the magnets Fe and FeSn, at 1.7 and 2.6 times the measured."}, "notes": ["BoltzTraP2 interpolated the bands from 1178 irreducible k-points. The sums over the Fermi surface are at 300 K, without spin–orbit coupling. The plasma frequency is Drude's, unscreened. All electrons are taken to have one mean free path λ, which isn't calculated. Correlations that make electrons heavier are left out."], "values": {"plasma_frequency_eV": 5.1, "rms_fermi_velocity_1e5_m_per_s": 4.55, "resistivity_times_mean_free_path_1e-16_ohm_m2": 9.51, "lowest_plasma_frequency_eV": 4.18, "highest_plasma_frequency_eV": 5.94, "resistivity_times_mean_free_path_along_best_axis_1e-16_ohm_m2": 7.26, "resistivity_times_mean_free_path_along_worst_axis_1e-16_ohm_m2": 13.2}, "structure": {"cell": {"a": 3.166, "b": 4.586, "c": 9.179}, "sites": [["Sc", "2a", 0, 0, 0], ["W", "2b", 0, 0.5, 0.2335], ["Mo", "2a", 0, 0, 0.4965], ["Mo", "2b", 0, 0.5, 0.7616]], "relaxed_in": "r²SCAN", "starting_structure": "a calculated one from the Alexandria database"}, "ground_state": {"method": "r²SCAN", "program": "dft", "energy_above_hull_meV_per_atom": 122, "magnetic_order": "none"}, "notes_on_the_results": {"notes": ["The plasma frequency is 5.94 eV along a, 5.02 along b and 4.18 along c, with a root mean square of 5.10. On their own k-mesh, these sums have 0.80 states per eV and atom at the Fermi level.", "The resistivity times λ is 7.26 × 10⁻¹⁶ Ω m² along a, 9.82 along b and 13.2 along c, with a harmonic mean of 9.51."]}, "run_times": {"this_property": ["r²SCAN single point with band energies, 4 runs (4 atoms, 648 k-points): from 17 s (bands at 188 k-points) to 36 s (bands at 320 k-points) on 4 vCPUs (Intel Xeon), summing to 1.8 min.", "r²SCAN single point with band energies (4 atoms, 648 k-points, bands at 1,178 k-points): 32 s on 16 vCPUs (Intel Xeon).", "BoltzTraP2, band interpolation and Boltzmann transport, 3 runs (4 atoms, 5 bands): from 7 s (454 irreducible k-points) to 13 s (1,178 irreducible k-points) on 4 vCPUs (AMD EPYC), summing to 28 s.", "Together these used 17 vCPU-minutes."]}}